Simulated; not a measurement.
{"formula": "AgInTeS", "space_group": "Cc", "property": "point defect", "of": {"defect": "S on Te's site"}, "method": {"name": "r²SCAN+rVV10 supercell at one k-point, searched from several starting structures in PBEsol, corrected for its size, and set against HSE06's band edges", "program": "VASP 6.6.1, with our DFT code for the band edges and the permittivity, and pydefect 0.10.1 for the correction"}, "notes": ["Charges from +2 to −2 were calculated, in a supercell of 48 atoms whose images lie 11.4 Å apart. There, at one mean-value k-point, away from Γ, VASP relaxed 16 defect structures with PBEsol, and then, with r²SCAN+rVV10, the best at each charge that the defect held. A relaxation stops, often at its first step in the second functional, once it is predicted to gain under 4 meV more in the first or 8 meV in the second, and that gain is counted. One that runs out of steps may have up to 50 meV left. The size correction (after Kumagai and Oba) uses a static permittivity of 10.8 to 12.1 by axis.", "An electron that might trap itself beside it wasn't sought. Only the nearest neighbours are listed, so longer bonds may be left out.", "The remaining notes are on the crystal's structure and ground state.", "r²SCAN+rVV10 puts Cu's and Ag's filled d levels too high, so such a compound's gap is typically 0.6 to 1.1 eV too narrow, and can close."], "caution": "Some of these results are doubtful; see the notes after them.", "structure": {"cell": {"a": 8.691, "b": 8.729, "c": 7.32, "beta": 124.99}, "sites": [["Ag", "4a", 0, 0.1568, 0], ["In", "4a", 0.0345, 0.3861, 0.5001], ["Te", "4a", 0.1433, 0.1172, 0.7469], ["S", "4a", 0.1464, 0.3856, 0.2531]], "relaxed_in": "r²SCAN+rVV10", "starting_structure": "a calculated one from the Open Quantum Materials Database"}, "values": {"stable_charges": null, "transition_levels": null, "formation_energy_with_fermi_level_at_valence_band_top_eV": null, "formation_energy_with_fermi_level_in_mid_gap_eV": null}, "ground_state": {"method": "r²SCAN+rVV10", "program": "our DFT code", "energy_above_hull_meV_per_atom": 34, "magnetic_order": "none"}, "notes_on_the_results": {"notes": ["The band edges are HSE06's, by our DFT code, 1.2 eV apart. Aligned by the mean electrostatic potential, HSE06's valence-band top lies 0.32 eV below r²SCAN+rVV10's, and its conduction-band bottom 0.19 eV above r²SCAN+rVV10's, whose gap is 0.64 eV with the supercell's settings. These values leave out spin–orbit coupling, which narrows the ground state's gap by 0.05 eV. Unless it is said below, a deep level stays put while those edges move, so its depth changes by that edge's shift.", "The defect's levels aren't settled, since at a charge of +2 the whole cell rearranged. Started from the same rearrangement, the perfect supercell gains nothing that matters in PBEsol, so the rearrangement is the defect's own, and reaches too far for this cell.", "The study goes on without counting those runs of the defect, so none of the numbers below is settled. That leaves no calculated state at a charge of +2, though one there may be stable. It may lie far lower, so any formation energy below may be far too high, and any charge beyond those that were calculated is a guess. The states that are counted give no level in the gap.", "At a charge of 0, it has 2 In at 2.53 Å and 2 Ag at 2.56 to 2.63 Å, where Te had 2 Ag at 2.78 to 2.82 Å and 2 In at 2.78 Å.", "Formation energy, not settled: 0.19 eV with the Fermi level in mid-gap (0.19 eV at the valence-band top and 0.19 eV at the conduction-band bottom), under the conditions of growth that favour the defect most, with chemical potentials, counted from the elements at 0 K, of −0.53 eV for S and 0.00 eV for Te, in equilibrium with solid Ag₂Te from the Materials Project, solid AgIn₅S₈ from the Materials Project and solid AgInTe₂ from the Materials Project. These energies put the crystal 34 meV per atom above its competing phases of other formulas, so it is taken as level with them, which narrows the chemical potentials' range or fixes them.", "At a charge of +2 at least one starting structure didn't settle, or rearranged the whole cell, and is left out.", "These further numbers aren't settled. A state at a charge of +2 isn't counted, since the whole cell rearranged. If it is counted, then by r²SCAN+rVV10's own states, at +2, 0, −1 and −2, the uncounted state at a charge of +2 misses being stable by 1.99 eV."], "on_the_method": {"known_error": "This sort of defect wasn't checked systematically, but donors' levels deeper than 0.1 eV were 0.4 eV from measured ones on average, and anion vacancies' 0.6 eV; formation energies were 0.5 eV off for Schottky and Frenkel pairs, nearly all in halides, and a like calculation of neutral oxygen vacancies was 0.8 eV off."}}, "run_times": {"this_property": ["Our DFT code, r²SCAN single point, 2 runs (8 atoms): 7 s (45 k-points) and 15 s (180 k-points) on 4 vCPUs (AMD EPYC).", "Our DFT code, r²SCAN single point with band energies (8 atoms, 5×5×5 k-mesh, bands at 171 k-points): 21 s on 16 vCPUs (AMD EPYC).", "Our DFT code, r²SCAN single point with band energies (8 atoms, 5×5×5 k-mesh, bands at 5 k-points): 23 s on 4 vCPUs (AMD EPYC).", "Our DFT code, HSE06 single point with band energies (8 atoms, 75 k-points, bands at 1 k-point): 2.2 min on 16 vCPUs (AMD EPYC).", "Our DFT code, HSE06 single point (8 atoms, 75 k-points): 1.8 min on 16 vCPUs (AMD EPYC).", "Our DFT code, r²SCAN single point with band energies (8 atoms, 80 k-points, bands at 4 k-points): 12 s on 4 vCPUs (AMD EPYC).", "Our DFT code, r²SCAN DFPT Γ-point phonons, permittivity and Born charges with their ground state (8 atoms, 180 k-points, further k-points of its own for the field's response): 2.6 min on 16 vCPUs (AMD EPYC).", "pydefect, finite-size charge corrections, 16 runs: 2 s each on 4 vCPUs (Intel Xeon), summing to 32 s.", "Its runs, timed or not, include those on the perfect crystal, and any on an element, but not those behind its hull of competing phases."]}}